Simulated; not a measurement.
{"material": "amorphous Ga₀.₅Si₀.₅O₁.₀₇N₀.₄₆ on monolayer MoS₂", "family": "amorphous insulators on monolayer channels", "design": {"channel": "MoS2", "host": "Si", "guest": "Ga", "share": 0.5, "nitrogen": 0.3}, "what": "one periodic stack of amorphous Ga₀.₅Si₀.₅O₁.₀₇N₀.₄₆ and monolayer MoS₂, with two interfaces", "formula": "Ga27Mo12H8N25O61S24Si27", "method": "A stack is periodic, with one perfect trigonal prismatic sheet of 12 formula units between the two faces of a film of the insulator. The film was melted and quenched alone by the learned potential PET-MAD, with every mass set to 25 u, and four hydrogens on each face, which extra anions balance (two H₂O in an oxide). Restraints kept it within 21 Å, the anions apart, and each hydrogen on an anion near its face. That potential, with D3's dispersion, laid the sheet on the film and set the stack's height. Then r²SCAN+rVV10 relaxed its atoms for up to about eight steps at Γ, and r²SCAN at one other k-point lined up the sheet and the film's middle by the potentials at their atoms. The insulator's edges are medians over 6 cells of the glass alone, which PET-MAD quenched and r²SCAN relaxed. They are from PBE0 with 1/ε∞ of exact exchange, in one snapshot of PET-MAD's zero-point and 300 K vibrations. The sheet is cut from the 2H crystal, as r²SCAN+rVV10 relaxes that. Its edges are the free sheet's in HSE06, each moved as spin–orbit coupling moves r²SCAN's. The code is our DFT code, but for the crystal, the spin–orbit shifts and the glass's ε∞, which are VASP's.", "check_against_measurements": {"summary": "This method failed its check, against 20 barriers for holes by photoemission on MoS₂ and WS₂ of one or more layers. A change of insulator was 1.31 eV off (root mean square), where 0.5 was allowed and predicting no change gives 1.28. The values were 1.0 eV off, and the worst, one each of TiO₂ and ZnO, 2.5 eV. Three changes of channel on silica were 0.95 eV off, against 0.57. Six conduction edges by internal photoemission were from 0.4 eV too low to 1.4 eV too high. These figures are from before hydrogen was tethered to the anions in the melt. The channel's gap, which the barrier for electrons subtracts, is unchecked, as are the density, the permittivity and the bonds.", "properties": {}}, "caveats": ["The barriers rest on the dipoles of the film's faces, which the potential and the assumed amount of hydrogen set, and the standard errors leave that out. The potential feels no long-range field, and nothing keeps a film unpolarised. So a stack's barriers are for the film's middle, between faces whose own can differ by 2 eV. An insulator that is grown on a sheet may meet it quite differently, and its screening of the sheet's gap isn't included.", "A stack has a gap if r²SCAN gives it over 0.3 eV at its one k-point. The others are averaged in, and the mean is unsound if they are the majority.", "By our own rule, a cell is partly crystallised if its cations' strongest Bragg peak is over half a perfect crystal's. Glassy ones have 0.15 to 0.4 of it, and some lie between.", "The hybrid's gaps of these glasses can miss those of real films by about 2 eV either way. Silica's is 9.9 eV against a measured 8.9 (Afanas'ev and Stesmans, 2000).", "The quick quench leaves defects in some films, such as molecules of water, or silicon with under four anions."], "against_photoemission": "This very pair wasn't compared. In the check's SiO₂ on monolayer MoS₂, the insulator's conduction edge over the channel's valence edge is 1.41 eV above one group's measured value. In the check's SiO₂ on multilayer MoS₂, the insulator's conduction edge over the channel's valence edge is 0.97 eV above one group's measured value. Nitrogen moves the valence edge, and this design may miss by another amount.", "this_stack": {"electron_barrier_ev": 1.187, "hole_barrier_ev": 2.018, "r2scan_gap_at_one_k_point_ev": 2.03}, "mean_of_all_stacks": {"electron_barrier_ev": 1.53, "hole_barrier_ev": 1.676, "percent_with_a_gap": 81.25}, "partly_crystallised": false, "strongest_bragg_peak_of_the_cations": 0.28, "closest_pair_across_without_hydrogen": {"atoms": "S–O", "angstrom": 3.02}, "hydrogens_on_no_anion": 0, "oxygens_with_two_or_more_hydrogens": 0, "silicons_with_under_four_anions": 0, "quench_ps": 14.7, "structure_from_learned_potential": {"lattice_angstrom": [[11.0, 0.0, 0.0], [-5.5, 9.526, 0.0], [0.0, 0.0, 26.312]], "sites_fractional": [["Mo", 0.1497, 0.6374, 0.0596], ["S", 0.8149, 0.3033, 0.0008], ["S", 0.8154, 0.3036, 0.1189], ["Mo", 0.3164, 0.9707, 0.0592], ["S", 0.982, 0.6369, 0.001], ["S", 0.9831, 0.6381, 0.1187], ["Mo", 0.1499, 0.137, 0.059], ["S", 0.8166, 0.8037, 0.0003], ["S", 0.8159, 0.8037, 0.1184], ["Mo", 0.3168, 0.4695, 0.0591], ["S", 0.9819, 0.1368, 0.0005], ["S", 0.983, 0.1369, 0.1185], ["Mo", 0.482, 0.8029, 0.0589], ["S", 0.1504, 0.4701, 0.0011], ["S", 0.1501, 0.4706, 0.1183], ["Mo", 0.4824, 0.3031, 0.0596], ["S", 0.1498, 0.9702, 0.0001], ["S", 0.15, 0.971, 0.1183], ["Mo", 0.6493, 0.6363, 0.0592], ["S", 0.3172, 0.3037, 0.0001], ["S", 0.3153, 0.3031, 0.1181], ["Mo", 0.8161, 0.97, 0.0593], ["S", 0.4828, 0.6365, 1.0], ["S", 0.4821, 0.6361, 0.1176], ["Mo", 0.6482, 0.1376, 0.0596], ["S", 0.3156, 0.8037, 0.0], ["S", 0.3164, 0.8044, 0.1184], ["Mo", 0.8154, 0.4699, 0.06], ["S", 0.4825, 0.1372, 0.0003], ["S", 0.4818, 0.1369, 0.1186], ["Mo", 0.9831, 0.8043, 0.0595], ["S", 0.6495, 0.4688, 0.0008], ["S", 0.649, 0.4707, 0.1189], ["Mo", 0.9819, 0.3032, 0.0597], ["S", 0.6494, 0.9711, 0.0003], ["S", 0.6492, 0.9711, 0.1177], ["Ga", 0.8669, 0.4293, 0.4435], ["O", 0.5056, 0.7539, 0.6916], ["O", 0.2309, 0.5855, 0.4982], ["N", 0.0588, 0.9267, 0.4084], ["N", 0.0509, 0.7253, 0.8711], ["Ga", 0.5911, 0.118, 0.77], ["Si", 0.8551, 0.8509, 0.5966], ["Si", 0.0887, 0.2038, 0.8345], ["Si", 0.4033, 0.1924, 0.3555], ["N", 0.4653, 0.4523, 0.2301], ["O", 0.1231, 0.2469, 0.8942], ["O", 0.4815, 0.7126, 0.7938], ["O", 0.8174, 0.4641, 0.5176], ["O", 0.1585, 0.8714, 0.7832], ["Ga", 0.6777, 0.4636, 0.3689], ["Si", 0.4666, 0.697, 0.4213], ["N", 0.5057, 0.1191, 0.3472], ["O", 0.7153, 0.1694, 0.5743], ["O", 0.2602, 0.5711, 0.7395], ["N", 0.4086, 0.8902, 0.7449], ["Ga", 0.019, 0.6901, 0.6222], ["O", 0.474, 0.2923, 0.8706], ["Si", 0.3665, 0.8076, 0.5871], ["O", 0.7736, 0.4777, 0.8772], ["O", 0.0805, 0.3337, 0.8062], ["O", 0.9728, 0.454, 0.5974], ["N", 0.123, 0.7036, 0.678], ["O", 0.2866, 0.0096, 0.8664], ["N", 0.7966, 0.6902, 0.4754], ["N", 0.4189, 0.6833, 0.5849], ["O", 0.4729, 0.5178, 0.7337], ["Si", 0.4228, 0.6312, 0.7404], ["Ga", 0.2409, 0.1609, 0.6584], ["Ga", 0.574, 0.1212, 0.6293], ["Ga", 0.5751, 0.7015, 0.6253], ["Ga", 0.2137, 0.0182, 0.4529], ["Ga", 0.696, 0.2063, 0.3335], ["O", 0.1329, 0.303, 0.4274], ["O", 0.5474, 0.6632, 0.3065], ["N", 0.6395, 0.09, 0.6941], ["O", 0.3288, 0.4371, 0.5217], ["Ga", 0.1671, 0.7176, 0.4961], ["O", 0.4117, 0.8001, 0.4057], ["Si", 0.9664, 0.3677, 0.781], ["Si", 0.5029, 0.9087, 0.6921], ["N", 0.8101, 0.2118, 0.7768], ["N", 0.0459, 0.2794, 0.5504], ["O", 0.7456, 0.9112, 0.3026], ["Si", 0.6141, 0.4465, 0.862], ["Si", 0.207, 0.4228, 0.379], ["N", 0.8579, 0.225, 0.2989], ["Ga", 0.7134, 0.798, 0.4878], ["O", 0.2431, 0.1031, 0.3327], ["O", 0.9813, 0.587, 0.2933], ["N", 0.8192, 0.6602, 0.3576], ["O", 0.0123, 0.6237, 0.4477], ["O", 0.2673, 0.0406, 0.7003], ["Si", 0.0794, 0.9889, 0.3459], ["O", 0.188, 0.4584, 0.6393], ["O", 0.5812, 0.5511, 0.8955], ["O", 0.8047, 0.3895, 0.363], ["O", 0.3705, 0.1757, 0.4193], ["Ga", 0.7859, 0.3796, 0.5807], ["N", 0.5975, 0.3036, 0.6149], ["Si", 0.6582, 0.4677, 0.6459], ["O", 0.4604, 0.1636, 0.7882], ["Ga", 0.712, 0.7493, 0.3461], ["Si", 0.442, 0.0034, 0.4996], ["Ga", 0.5026, 0.9516, 0.3647], ["O", 0.4573, 0.1607, 0.5158], ["Ga", 0.8413, 0.1875, 0.7025], ["O", 0.7965, 0.9828, 0.7398], ["N", 0.7165, 0.0595, 0.3769], ["O", 0.198, 0.7431, 0.5696], ["O", 0.8138, 0.6821, 0.2551], ["Ga", 0.8562, 0.1304, 0.5724], ["N", 0.2766, 0.9051, 0.4771], ["N", 0.21, 0.1641, 0.8114], ["O", 0.9301, 0.2162, 0.6386], ["O", 0.249, 0.381, 0.3267], ["O", 0.9853, 0.9089, 0.7215], ["Si", 0.4543, 0.8443, 0.8024], ["O", 0.8643, 0.2628, 0.4527], ["O", 0.7319, 0.7134, 0.7468], ["O", 0.9612, 0.4983, 0.8072], ["O", 0.1187, 0.0997, 0.4867], ["O", 0.4658, 0.9125, 0.541], ["Ga", 0.46, 0.2974, 0.5653], ["N", 0.6793, 0.4177, 0.439], ["N", 0.6144, 0.9854, 0.8153], ["Ga", 0.9632, 0.4226, 0.3203], ["O", 0.4858, 0.8739, 0.3004], ["N", 0.28, 0.1891, 0.5911], ["O", 0.6692, 0.4613, 0.7071], ["Ga", 0.9297, 0.7346, 0.4237], ["O", 0.6312, 0.7562, 0.4061], ["Si", 0.3778, 0.6008, 0.5283], ["Si", 0.6284, 0.5455, 0.7483], ["N", 0.5018, 0.3658, 0.34], ["O", 0.03, 0.8602, 0.3054], ["O", 0.9208, 0.0699, 0.829], ["Si", 0.784, 0.0496, 0.7971], ["N", 0.7666, 0.8273, 0.6518], ["Si", 0.2029, 0.8522, 0.8399], ["Si", 0.3586, 0.1603, 0.8342], ["O", 0.6299, 0.4828, 0.8023], ["Ga", 0.4248, 0.4485, 0.298], ["Si", 0.7111, 0.5192, 0.4942], ["O", 0.9806, 0.3907, 0.7185], ["Si", 0.824, 0.857, 0.7141], ["Ga", 0.1409, 0.5479, 0.6894], ["Ga", 0.2271, 0.859, 0.7201], ["O", 0.7153, 0.7872, 0.5587], ["Si", 0.9416, 0.545, 0.8643], ["O", 0.3545, 0.538, 0.407], ["N", 0.9763, 0.0664, 0.3554], ["Ga", 0.004, 0.0848, 0.4292], ["Ga", 0.124, 0.1505, 0.5547], ["O", 0.3214, 0.8015, 0.8401], ["Si", 0.0507, 0.3643, 0.6082], ["N", 0.4346, 0.9237, 0.6359], ["O", 0.9797, 0.8154, 0.5908], ["Ga", 0.5464, 0.2308, 0.4511], ["O", 0.5547, 0.5246, 0.6295], ["Ga", 0.1542, 0.3797, 0.4926], ["O", 0.9926, 0.4631, 0.9039], ["Si", 0.7391, 0.1008, 0.4405], ["O", 0.0963, 0.4754, 0.3694], ["O", 0.9356, 0.0166, 0.5757], ["N", 0.5803, 0.0752, 0.4581], ["Si", 0.8404, 0.0791, 0.3309], ["O", 0.5774, 0.7923, 0.2185], ["Ga", 0.1434, 0.0627, 0.7488], ["O", 0.8098, 0.0054, 0.4664], ["O", 0.5731, 0.4582, 0.5281], ["Si", 0.9198, 0.6905, 0.3001], ["Si", 0.5765, 0.8115, 0.2786], ["O", 0.1435, 0.1958, 0.7031], ["O", 0.5027, 0.7012, 0.4844], ["O", 0.8159, 0.5504, 0.6211], ["H", 0.581, 0.8632, 0.1957], ["H", 0.4092, 0.3576, 0.2128], ["H", 0.7391, 0.5947, 0.2414], ["H", 0.4505, 0.5219, 0.2095], ["H", 0.6538, 0.6479, 0.8966], ["H", 0.0907, 0.5194, 0.9122], ["H", 0.0296, 0.7629, 0.903], ["H", 0.0776, 0.296, 0.9071]]}, "structure_after_r2scan": {"lattice_angstrom": [[11.0, 0.0, 0.0], [-5.5, 9.526, 0.0], [0.0, 0.0, 26.312]], "sites_fractional": [["Mo", 0.13, 0.608, 0.0581], ["S", 0.7968, 0.2749, 0.9983], ["S", 0.7964, 0.2741, 0.1174], ["Mo", 0.2966, 0.941, 0.0576], ["S", 0.9629, 0.6086, 0.9993], ["S", 0.9635, 0.608, 0.1177], ["Mo", 0.1301, 0.1079, 0.0579], ["S", 0.7966, 0.7741, 0.9984], ["S", 0.7959, 0.7741, 0.1174], ["Mo", 0.2972, 0.4404, 0.0581], ["S", 0.9628, 0.1071, 0.9987], ["S", 0.9631, 0.1073, 0.1173], ["Mo", 0.4624, 0.7739, 0.0575], ["S", 0.1312, 0.4408, 0.9994], ["S", 0.1299, 0.4407, 0.1174], ["Mo", 0.4631, 0.2739, 0.0581], ["S", 0.1295, 0.9411, 0.9985], ["S", 0.1305, 0.9415, 0.1173], ["Mo", 0.6299, 0.6075, 0.0578], ["S", 0.2974, 0.2742, 0.9985], ["S", 0.2966, 0.2739, 0.1175], ["Mo", 0.7967, 0.9407, 0.0578], ["S", 0.4628, 0.6071, 0.9984], ["S", 0.4631, 0.6078, 0.1168], ["Mo", 0.6299, 0.1087, 0.0576], ["S", 0.2958, 0.7739, 0.9981], ["S", 0.2967, 0.7746, 0.1172], ["Mo", 0.7969, 0.4409, 0.0582], ["S", 0.4631, 0.1081, 0.9981], ["S", 0.4631, 0.1073, 0.1172], ["Mo", 0.963, 0.7747, 0.0583], ["S", 0.6301, 0.44, 0.9989], ["S", 0.6303, 0.4411, 0.1173], ["Mo", 0.9627, 0.2738, 0.058], ["S", 0.6298, 0.9412, 0.9983], ["S", 0.6295, 0.942, 0.1162], ["Ga", 0.869, 0.4371, 0.4446], ["O", 0.5089, 0.7587, 0.6917], ["O", 0.2344, 0.5916, 0.4978], ["N", 0.0615, 0.9342, 0.4091], ["N", 0.0569, 0.7314, 0.8711], ["Ga", 0.5965, 0.123, 0.7698], ["Si", 0.8591, 0.8595, 0.5966], ["Si", 0.0954, 0.2104, 0.8343], ["Si", 0.4063, 0.2008, 0.3566], ["N", 0.505, 0.4785, 0.2335], ["O", 0.1273, 0.2511, 0.8943], ["O", 0.4844, 0.7167, 0.794], ["O", 0.8211, 0.4713, 0.5182], ["O", 0.1656, 0.881, 0.7834], ["Ga", 0.6817, 0.4721, 0.3704], ["Si", 0.4715, 0.7053, 0.4219], ["N", 0.5105, 0.1294, 0.3497], ["O", 0.7189, 0.1756, 0.5741], ["O", 0.2635, 0.578, 0.7395], ["N", 0.414, 0.8964, 0.7448], ["Ga", 0.0211, 0.697, 0.6232], ["O", 0.4807, 0.2989, 0.8709], ["Si", 0.3701, 0.8132, 0.5869], ["O", 0.78, 0.4822, 0.8767], ["O", 0.0873, 0.3405, 0.8061], ["O", 0.9756, 0.4609, 0.5982], ["N", 0.1287, 0.7105, 0.6777], ["O", 0.2933, 0.0164, 0.8668], ["N", 0.7999, 0.697, 0.4758], ["N", 0.4218, 0.6881, 0.5848], ["O", 0.4743, 0.5211, 0.7341], ["Si", 0.4258, 0.6361, 0.7404], ["Ga", 0.2381, 0.1638, 0.6595], ["Ga", 0.58, 0.1282, 0.6298], ["Ga", 0.5781, 0.7076, 0.6255], ["Ga", 0.2174, 0.0273, 0.4535], ["Ga", 0.7014, 0.2168, 0.3363], ["O", 0.137, 0.3128, 0.4259], ["O", 0.55, 0.6733, 0.3097], ["N", 0.6457, 0.0955, 0.6944], ["O", 0.3308, 0.4413, 0.5204], ["Ga", 0.1725, 0.7253, 0.4959], ["O", 0.4162, 0.8088, 0.407], ["Si", 0.9731, 0.3744, 0.7808], ["Si", 0.5081, 0.9148, 0.692], ["N", 0.8171, 0.2183, 0.7773], ["N", 0.0487, 0.2873, 0.5499], ["O", 0.7487, 0.9204, 0.303], ["Si", 0.621, 0.453, 0.8623], ["Si", 0.2137, 0.4327, 0.378], ["N", 0.8627, 0.2355, 0.3004], ["Ga", 0.7168, 0.8047, 0.4879], ["O", 0.246, 0.1089, 0.3338], ["O", 0.9786, 0.5935, 0.2928], ["N", 0.8221, 0.6682, 0.359], ["O", 0.0163, 0.6303, 0.4479], ["O", 0.2707, 0.0459, 0.7004], ["Si", 0.0818, 0.9954, 0.3464], ["O", 0.192, 0.4638, 0.6391], ["O", 0.59, 0.5586, 0.8959], ["O", 0.8116, 0.4002, 0.3649], ["O", 0.3725, 0.1852, 0.4203], ["Ga", 0.789, 0.3861, 0.5811], ["N", 0.6023, 0.3108, 0.6156], ["Si", 0.662, 0.4745, 0.6466], ["O", 0.4667, 0.1695, 0.7885], ["Ga", 0.7186, 0.7606, 0.3474], ["Si", 0.4457, 0.0109, 0.5003], ["Ga", 0.5064, 0.9605, 0.3659], ["O", 0.4605, 0.168, 0.5168], ["Ga", 0.8479, 0.1929, 0.7029], ["O", 0.8041, 0.9902, 0.7397], ["N", 0.7205, 0.0689, 0.3775], ["O", 0.2023, 0.7499, 0.5693], ["O", 0.8067, 0.6887, 0.2579], ["Ga", 0.8604, 0.1375, 0.5723], ["N", 0.2797, 0.9137, 0.4777], ["N", 0.2164, 0.1703, 0.8115], ["O", 0.934, 0.2221, 0.6381], ["O", 0.2572, 0.3907, 0.3257], ["O", 0.9876, 0.9073, 0.7215], ["Si", 0.4593, 0.8498, 0.8024], ["O", 0.8691, 0.2718, 0.453], ["O", 0.7315, 0.7194, 0.7463], ["O", 0.9694, 0.5066, 0.8065], ["O", 0.1236, 0.1111, 0.4866], ["O", 0.469, 0.917, 0.5404], ["Ga", 0.463, 0.3045, 0.5669], ["N", 0.6818, 0.425, 0.4401], ["N", 0.6203, 0.9902, 0.8147], ["Ga", 0.9677, 0.4328, 0.3203], ["O", 0.4916, 0.8857, 0.3013], ["N", 0.2826, 0.1973, 0.5924], ["O", 0.6731, 0.4676, 0.7077], ["Ga", 0.9341, 0.7418, 0.4246], ["O", 0.6375, 0.7681, 0.4073], ["Si", 0.3801, 0.6047, 0.5284], ["Si", 0.6308, 0.5513, 0.7486], ["N", 0.5064, 0.3738, 0.3408], ["O", 0.0304, 0.8668, 0.3057], ["O", 0.9279, 0.0763, 0.8286], ["Si", 0.7906, 0.0561, 0.7973], ["N", 0.7701, 0.8358, 0.6516], ["Si", 0.2087, 0.8594, 0.8403], ["Si", 0.3649, 0.1669, 0.8344], ["O", 0.6355, 0.4916, 0.8028], ["Ga", 0.435, 0.4611, 0.2988], ["Si", 0.7143, 0.5268, 0.4954], ["O", 0.9853, 0.3968, 0.7182], ["Si", 0.828, 0.8627, 0.714], ["Ga", 0.1447, 0.5539, 0.689], ["Ga", 0.2326, 0.8649, 0.72], ["O", 0.7192, 0.7958, 0.5585], ["Si", 0.9481, 0.551, 0.8638], ["O", 0.3612, 0.5468, 0.4063], ["N", 0.9782, 0.0722, 0.3561], ["Ga", 0.0056, 0.0897, 0.4298], ["Ga", 0.1293, 0.161, 0.5549], ["O", 0.3261, 0.8077, 0.8397], ["Si", 0.0538, 0.3713, 0.6081], ["N", 0.4411, 0.9299, 0.6355], ["O", 0.9828, 0.8225, 0.5912], ["Ga", 0.548, 0.2384, 0.4518], ["O", 0.5586, 0.5314, 0.6302], ["Ga", 0.1556, 0.3856, 0.4916], ["O", 0.9975, 0.4663, 0.9028], ["Si", 0.7432, 0.1097, 0.4412], ["O", 0.1064, 0.4891, 0.3673], ["O", 0.9404, 0.0243, 0.575], ["N", 0.5842, 0.0842, 0.4587], ["Si", 0.8445, 0.0883, 0.3312], ["O", 0.5748, 0.7903, 0.2205], ["Ga", 0.1449, 0.0608, 0.7502], ["O", 0.814, 0.014, 0.4666], ["O", 0.5769, 0.4657, 0.5295], ["Si", 0.9177, 0.6971, 0.3005], ["Si", 0.5793, 0.8195, 0.2801], ["O", 0.1356, 0.1912, 0.7045], ["O", 0.5056, 0.7055, 0.4847], ["O", 0.8195, 0.5576, 0.6217], ["H", 0.5822, 0.8579, 0.1953], ["H", 0.4707, 0.3861, 0.2149], ["H", 0.72, 0.6055, 0.2463], ["H", 0.4889, 0.5425, 0.2101], ["H", 0.6581, 0.6569, 0.8941], ["H", 0.0979, 0.5156, 0.9074], ["H", 0.0369, 0.7674, 0.9038], ["H", 0.0754, 0.2928, 0.9082]]}, "definitions": "The barrier for holes is the channel's valence edge less the insulator's, and that for electrons is the insulator's conduction edge less the channel's. By our own rule, the glass's valence edge passes over one filled level for every 20 anions, which in oxides usually puts it 0.2 to 0.7 eV under the highest, and with nitrogen can put it further. Its conduction edge passes over up to as many empty levels that are spread over fewer than ten atoms.", "run_times": ["r²SCAN and HSE06 on the channel in our DFT code, 2 runs (3 to 12 atoms): 8 to 30 s each on 16 vCPUs (AMD EPYC, Intel Xeon).", "melt, quench and vibrations of the glass with PET-MAD, 6 runs (126 atoms): 2,041 to 3,072 s each on 4 vCPUs (AMD EPYC).", "r²SCAN relaxation of the glass in our DFT code, 6 runs (126 atoms): 145 to 223 s each on 16 vCPUs (AMD EPYC).", "levels of the glass in our DFT code, once with HSE06 and twice with dielectric-dependent PBE0, 6 runs (126 atoms): 369 to 1,123 s each on 16 vCPUs (AMD EPYC, Intel Xeon).", "melt and quench of the film with PET-MAD, 16 runs (148 atoms): 1,185 to 3,159 s each on 4 vCPUs (AMD EPYC, Intel Xeon).", "relaxation of the sheet on the film with PET-MAD and D3, 16 runs (184 atoms): 229 to 668 s each on 4 vCPUs (AMD EPYC, Intel Xeon).", "r²SCAN+rVV10 relaxation of the stack in our DFT code, 16 runs (184 atoms): 61 to 153 s each on 16 vCPUs (AMD EPYC)."]}